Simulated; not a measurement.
{"material": "amorphous SiO₂/largely crystalline HfO₂ with an oxide layer of 75% Ba and 25% Po", "family": "dipole layers between amorphous silica and largely crystalline hafnia", "design": {"dopant": "Ba", "codopant": "Po", "share": 25}, "added_cations_1e14_per_cm2": {"Ba": 5.44, "Po": 1.81}, "method": "Learned potentials made this structure. NEP89 quenched the two films, and PET-MAD relaxed them, and then, with every mass set to 25 u, melted the middle of the stack at 5000 K, held it at 3200 K for 4.5 ps, cooled it to 1400 K in 9 ps and then to 100 K, and relaxed it. r²SCAN at 500 eV (PAW, Γ point, dipole correction) then relaxed it for up to 12 steps, towards 0.12 eV/Å. Atoms tagged 0 stayed where the potentials put them, and those tagged 2 moved as one body. The undoped stacks' and crystalline oxides' values were calculated beforehand in the DFT code, with the same PAW files. A threshold shift is the vacuum step of a blank, which is the same stack with a layer of HfO₂, less this stack's.", "check_against_measurements": "This method missed its check: for six elements, differences between mean shifts were 0.32 V off, where 0.25 was allowed and predicting no change gives 0.44. That supports a large change's direction, and not its size. The other quantities are unchecked. No measured shift was compared for Ba. No measured shift was compared for Po.", "limits": "There is no silicon channel, gate metal or fixed charge, and the layer was put at the interface by hand. The potentials have no explicit long-range electrostatics. PET-MAD's energies favour large dipoles more than r²SCAN's do, so it probably exaggerates differences between layers. The slab's free faces can set its gap. The melt's height is fixed by an assumed volume for each oxide, which the added thickness mostly repeats.", "note": "This is one small glass. Its step scatters from glass to glass by 0.6 to 1.2 V, depending on the layer, so only the mean of many is a prediction. A state's shares are as the DFT code divides it among the atoms, and another division would give other shares.", "zero_of_the_shifts": "The blank only adds HfO₂ to HfO₂, which should shift nothing, yet its vacuum step lies 0.26 ± 0.05 V from that of the stack with no layer, for an unknown cause. So the zero of these shifts is unsure by about that much, and those from the blank were mostly more negative than the measured ones.", "threshold_shift_of_all_cells_V": {"mean": -1.208, "standard_error": 0.083, "cells": 128, "mean_from_the_stack_with_no_layer": -0.944}, "r2SCAN": {"vacuum_step_hafnia_less_silica_eV": 0.263, "slab_gap_eV": 2.849, "highest_filled_state_shares": {"Si": 0.0, "O": 0.94, "Hf": 0.05, "Po": 0.0, "Ba": 0.0}, "lowest_empty_state_shares": {"Si": 0.02, "O": 0.48, "Hf": 0.05, "Po": 0.4, "Ba": 0.06}, "threshold_shift_V": -2.665, "largest_force_left_eV_per_angstrom": 0.036, "dopants": {"Ba": {"effective_coordination_number": 5.77, "oxygen_bond_angstrom": 2.685, "share_of_its_oxygens_on_Si": 0.53, "share_of_its_oxygens_on_Hf": 0.53}, "Po": {"effective_coordination_number": 4.51, "oxygen_bond_angstrom": 2.141, "share_of_its_oxygens_on_Si": 0.3, "share_of_its_oxygens_on_Hf": 0.8}}, "Si_O_Si_bridges": 42, "oxygens_on_one_Si": 12, "O_O_bonds": 0}, "structure_from_the_learned_potentials": {"cell_angstrom": [10.5, 10.5, 30.0], "elements": "Si O O O O O Si Si Si O O Si O O O O Si O Si O O Si Si O O O Si O O Si O O Si Si O Si O Si O O Si Si Si O O O O O Si O O O O O O O O O Si O O O Si O Si O Si O O O Si O Hf Hf Hf O O O O O O O O O O O O Hf Hf Hf O O Hf Hf Hf O Hf Hf O Hf Hf O O O O O Hf O O O Hf Hf O Hf O O O Hf O Hf O O O O O O O O Hf O O O O O O Hf Hf Hf O Hf O O O O O O O O O Po Ba O Ba Ba Ba Ba O Ba Po O O O", "tags": "111000101110100101011000000101000111100011001001010100101011011010010101222211222112211111121122212121211122111121112212211112222212212122211122111111111111111111", "positions_angstrom": [[7.991, 5.596, 11.441], [8.92, 5.299, 10.059], [4.392, 0.15, 9.929], [1.648, 9.165, 5.774], [3.771, 7.743, 5.397], [7.476, 1.032, 6.038], [1.463, 3.59, 13.776], [8.667, 5.42, 8.451], [7.291, 8.662, 11.792], [0.29, 8.867, 12.065], [5.229, 3.417, 12.646], [5.131, 8.196, 6.184], [9.403, 0.574, 12.66], [7.151, 5.95, 8.331], [3.136, 3.356, 7.34], [5.871, 8.757, 11.063], [9.757, 3.975, 6.428], [7.864, 7.141, 11.824], [4.71, 3.02, 7.312], [3.142, 2.431, 11.446], [1.849, 4.151, 9.651], [0.182, 9.459, 6.39], [2.316, 7.725, 6.093], [6.136, 0.165, 8.06], [9.752, 8.157, 6.053], [8.655, 4.036, 7.617], [6.038, 0.501, 6.5], [8.398, 9.477, 10.928], [9.465, 2.635, 5.623], [2.603, 3.919, 11.073], [4.958, 1.707, 6.374], [1.26, 6.576, 5.674], [10.224, 6.617, 6.238], [4.344, 9.261, 10.796], [0.304, 2.551, 13.292], [3.998, 2.361, 12.865], [5.264, 7.806, 14.985], [5.891, 5.716, 7.342], [1.317, 1.88, 8.641], [0.708, 3.971, 7.145], [5.607, 1.13, 9.36], [5.224, 4.887, 11.936], [0.189, 0.71, 8.8], [9.818, 6.382, 7.81], [2.953, 6.944, 14.148], [0.458, 9.828, 7.966], [9.933, 0.17, 5.675], [6.682, 1.424, 10.473], [9.016, 1.282, 6.391], [1.641, 4.421, 12.313], [6.062, 6.858, 6.168], [10.428, 0.47, 10.349], [9.345, 1.273, 8.012], [4.539, 5.926, 8.233], [3.658, 7.911, 9.996], [2.402, 7.455, 7.703], [4.667, 1.022, 13.432], [9.585, 5.311, 5.5], [9.826, 9.953, 11.533], [3.846, 4.968, 11.056], [4.741, 8.423, 7.754], [3.411, 9.3, 12.065], [10.174, 1.198, 13.973], [5.104, 2.772, 8.856], [4.45, 6.49, 14.441], [5.697, 9.625, 5.677], [1.774, 3.389, 8.21], [0.969, 4.32, 15.092], [5.662, 4.224, 6.742], [6.515, 5.026, 10.988], [3.788, 7.325, 8.51], [7.242, 9.217, 13.326], [4.368, 4.518, 24.164], [7.868, 9.77, 24.182], [6.118, 1.853, 23.067], [7.868, 0.738, 22.789], [5.179, 1.973, 17.991], [9.464, 2.255, 20.885], [6.12, 8.476, 24.551], [4.369, 3.265, 22.579], [7.872, 8.52, 22.596], [4.457, 4.055, 19.791], [7.582, 6.69, 16.034], [6.116, 5.665, 24.596], [6.115, 0.419, 24.603], [0.766, 0.359, 14.734], [6.246, 1.87, 20.866], [1.362, 4.367, 17.272], [4.195, 8.642, 20.466], [4.897, 3.537, 16.64], [6.222, 4.63, 17.75], [4.368, 0.737, 22.782], [9.235, 7.28, 17.4], [0.791, 2.432, 19.99], [4.368, 9.772, 24.178], [0.868, 0.739, 22.782], [0.868, 4.519, 24.169], [7.91, 8.144, 20.493], [4.37, 8.517, 22.595], [6.146, 0.131, 18.07], [7.867, 4.517, 24.167], [4.502, 7.221, 19.075], [2.618, 0.422, 24.6], [10.168, 5.622, 17.054], [6.384, 8.842, 17.223], [1.521, 4.355, 19.552], [2.62, 7.108, 23.076], [9.615, 3.226, 24.542], [2.464, 9.438, 20.46], [2.626, 1.947, 20.816], [4.421, 2.049, 19.966], [3.113, 5.548, 19.629], [9.621, 8.478, 24.552], [8.06, 0.891, 20.372], [4.566, 10.467, 19.376], [4.721, 5.289, 15.514], [7.869, 5.993, 22.784], [9.617, 1.856, 23.071], [6.455, 0.102, 15.633], [9.62, 7.109, 23.077], [2.62, 5.666, 24.597], [9.174, 9.85, 20.878], [9.047, 8.741, 16.007], [2.791, 6.997, 20.968], [6.24, 2.835, 15.262], [2.619, 3.226, 24.534], [0.864, 3.266, 22.585], [9.619, 0.421, 24.603], [2.618, 1.855, 23.065], [7.868, 3.266, 22.582], [2.928, 2.884, 13.974], [9.618, 5.666, 24.597], [0.87, 5.99, 22.783], [2.996, 3.254, 16.863], [0.869, 8.516, 22.595], [7.176, 8.613, 15.288], [0.868, 9.773, 24.178], [6.119, 7.108, 23.075], [6.117, 3.224, 24.536], [0.531, 9.107, 20.396], [6.199, 7.246, 21.04], [9.647, 7.288, 20.97], [4.37, 5.991, 22.778], [2.618, 8.478, 24.549], [10.317, 8.438, 18.604], [0.577, 0.483, 19.56], [7.885, 1.099, 18.418], [5.214, 6.046, 13.034], [2.669, 5.81, 17.747], [6.804, 1.313, 14.066], [3.046, 9.596, 14.44], [8.585, 4.663, 12.573], [7.062, 4.605, 20.362], [8.662, 4.423, 15.174], [8.717, 2.592, 10.821], [1.886, 7.119, 11.866], [7.653, 6.924, 18.722], [10.225, 0.362, 17.173], [5.797, 6.678, 17.419], [6.846, 9.729, 19.825], [8.897, 1.661, 14.912], [0.375, 2.735, 18.03]]}, "structure_after_r2SCAN": {"cell_angstrom": [10.5, 10.5, 30.0], "elements": "Si O O O O O Si Si Si O O Si O O O O Si O Si O O Si Si O O O Si O O Si O O Si Si O Si O Si O O Si Si Si O O O O O Si O O O O O O O O O Si O O O Si O Si O Si O O O Si O Hf Hf Hf O O O O O O O O O O O O Hf Hf Hf O O Hf Hf Hf O Hf Hf O Hf Hf O O O O O Hf O O O Hf Hf O Hf O O O Hf O Hf O O O O O O O O Hf O O O O O O Hf Hf Hf O Hf O O O O O O O O O Po Ba O Ba Ba Ba Ba O Ba Po O O O", "tags": "111000101110100101011000000101000111100011001001010100101011011010010101222211222112211111121122212121211122111121112212211112222212212122211122111111111111111111", "positions_angstrom": [[7.927, 5.627, 11.429], [8.888, 5.305, 10.061], [4.366, 0.165, 9.909], [1.648, 9.165, 5.774], [3.771, 7.743, 5.397], [7.476, 1.032, 6.038], [1.362, 3.647, 13.715], [8.667, 5.42, 8.451], [7.266, 8.698, 11.757], [0.22, 8.924, 12.118], [5.134, 3.53, 12.619], [5.131, 8.196, 6.184], [9.315, 0.63, 12.624], [7.151, 5.95, 8.331], [3.136, 3.356, 7.34], [5.848, 8.765, 11.015], [9.757, 3.975, 6.428], [7.858, 7.179, 11.788], [4.71, 3.02, 7.312], [3.092, 2.515, 11.382], [1.798, 4.201, 9.614], [0.182, 9.459, 6.39], [2.316, 7.725, 6.093], [6.136, 0.165, 8.06], [9.752, 8.157, 6.053], [8.655, 4.036, 7.617], [6.038, 0.501, 6.5], [8.372, 9.502, 10.877], [9.465, 2.635, 5.623], [2.548, 4.003, 11.042], [4.958, 1.707, 6.374], [1.26, 6.576, 5.674], [10.224, 6.617, 6.238], [4.32, 9.28, 10.789], [0.226, 2.607, 13.182], [3.921, 2.445, 12.816], [5.19, 7.936, 14.945], [5.891, 5.716, 7.342], [1.317, 1.88, 8.641], [0.708, 3.971, 7.145], [5.598, 1.13, 9.365], [5.143, 4.998, 11.911], [0.189, 0.71, 8.8], [9.818, 6.382, 7.81], [2.867, 7.067, 14.133], [0.458, 9.828, 7.966], [9.933, 0.17, 5.675], [6.665, 1.425, 10.482], [9.016, 1.282, 6.391], [1.568, 4.496, 12.264], [6.062, 6.858, 6.168], [10.424, 0.48, 10.346], [9.345, 1.273, 8.012], [4.539, 5.926, 8.233], [3.637, 7.932, 9.983], [2.402, 7.455, 7.703], [4.61, 1.116, 13.362], [9.585, 5.311, 5.5], [9.77, 9.993, 11.532], [3.775, 5.066, 11.008], [4.741, 8.423, 7.754], [3.39, 9.339, 12.056], [10.076, 1.293, 13.925], [5.104, 2.772, 8.856], [4.368, 6.623, 14.422], [5.697, 9.625, 5.677], [1.774, 3.389, 8.21], [0.851, 4.372, 15.024], [5.662, 4.224, 6.742], [6.432, 5.129, 10.959], [3.788, 7.325, 8.51], [7.205, 9.272, 13.27], [4.201, 4.658, 24.087], [7.701, 9.91, 24.105], [5.951, 1.994, 22.99], [7.701, 0.878, 22.712], [5.09, 2.101, 17.921], [9.287, 2.387, 20.794], [5.953, 8.616, 24.474], [4.202, 3.405, 22.502], [7.705, 8.66, 22.52], [4.35, 4.19, 19.645], [7.509, 6.836, 15.968], [5.949, 5.805, 24.519], [5.948, 0.559, 24.526], [0.673, 0.48, 14.706], [6.076, 2.011, 20.788], [1.267, 4.482, 17.22], [4.066, 8.773, 20.395], [4.792, 3.677, 16.636], [6.155, 4.774, 17.696], [4.201, 0.878, 22.705], [9.184, 7.437, 17.345], [0.635, 2.585, 19.943], [4.2, 9.912, 24.102], [0.701, 0.879, 22.706], [0.701, 4.659, 24.092], [7.748, 8.28, 20.441], [4.203, 8.658, 22.518], [5.998, 0.246, 18.026], [7.7, 4.658, 24.09], [4.368, 7.394, 18.936], [2.451, 0.562, 24.523], [10.096, 5.776, 16.975], [6.29, 8.968, 17.169], [1.428, 4.491, 19.455], [2.453, 7.248, 22.999], [9.448, 3.366, 24.465], [2.347, 9.592, 20.472], [2.48, 2.124, 20.746], [4.265, 2.183, 19.892], [3.013, 5.693, 19.531], [9.454, 8.618, 24.475], [7.886, 1.014, 20.334], [4.374, 10.617, 19.268], [4.636, 5.435, 15.499], [7.702, 6.133, 22.707], [9.45, 1.996, 22.994], [6.348, 0.23, 15.555], [9.452, 7.249, 23.0], [2.453, 5.807, 24.52], [9.024, 9.969, 20.747], [8.969, 8.915, 15.972], [2.663, 7.137, 20.869], [6.119, 2.964, 15.235], [2.452, 3.366, 24.458], [0.696, 3.406, 22.508], [9.452, 0.561, 24.527], [2.451, 1.995, 22.988], [7.7, 3.406, 22.505], [2.826, 2.937, 13.91], [9.451, 5.806, 24.52], [0.703, 6.131, 22.706], [2.886, 3.333, 16.805], [0.701, 8.657, 22.518], [7.11, 8.745, 15.248], [0.701, 9.913, 24.101], [5.952, 7.249, 22.998], [5.95, 3.364, 24.459], [0.423, 9.248, 20.345], [6.022, 7.368, 20.947], [9.487, 7.418, 20.887], [4.202, 6.131, 22.701], [2.451, 8.619, 24.472], [10.32, 8.558, 18.516], [0.471, 0.64, 19.522], [7.746, 1.186, 18.368], [5.11, 6.161, 13.001], [2.584, 5.934, 17.64], [6.691, 1.47, 14.051], [2.958, 9.716, 14.466], [8.465, 4.665, 12.563], [6.991, 4.716, 20.294], [8.543, 4.53, 15.234], [8.704, 2.625, 10.844], [1.829, 7.198, 11.861], [7.605, 7.093, 18.657], [10.097, 0.53, 17.146], [5.738, 6.818, 17.375], [6.626, 9.865, 19.815], [8.793, 1.792, 14.83], [0.174, 2.912, 17.983]]}, "run_times": ["melt and quench of 2 cells with the learned potential PET-MAD, 64 runs (162 atoms): 1,970 to 12,846 s each on 4 vCPUs (AMD EPYC, Intel Xeon).", "r²SCAN relaxation, 128 runs (162 atoms): 371 to 2,532 s each on 16 vCPUs (AMD EPYC, Intel Xeon).", "HSE06 single point, 4 runs (162 atoms): 584 to 1,464 s each on 16 vCPUs (AMD EPYC, Intel Xeon)."]}